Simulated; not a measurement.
{"formula": "LiPbYF6", "space_group": "P-31c", "property": "spin–orbit splittings at the band edges", "method": {"name": "r²SCAN with spin–orbit coupling", "program": "dft", "known_error": "In our tests on 11 semiconductors with no atom heavier than tellurium, r²SCAN's split-off energies were typically 5% under the measured ones (in Carrier and Wei, arXiv:cond-mat/0403409), while its gaps are usually too narrow, and its spin splittings have had only one test against measurement (Sakano et al., arXiv:1205.3005)."}, "notes": ["The bands, and so the gap, were made self-consistent with spin–orbit coupling, with no atom moved.", "The crystal has an inversion, which with time reversal keeps every level twofold, so no band's spins are split.", "The remaining notes are on the crystal's structure and ground state.", "The gap of a halide in r²SCAN is typically 25 to 35% too narrow, by our tests.", "With spin–orbit coupling a gap in r²SCAN is usually too narrow, so it needn't be nearer the real one than the gap without."], "structure": {"cell": {"a": 5.517, "c": 10.565}, "sites": [["Li", "2c", "1/3", "2/3", 0.25], ["Pb", "2b", 0, 0, 0], ["Y", "2d", "2/3", "1/3", 0.25], ["F", "12i", 0.0161, 0.3664, 0.1411]], "relaxed_in": "r²SCAN", "starting_structure": "a calculated one from the Alexandria database"}, "values": {"r²SCAN_gap_without_the_coupling_eV": 5.86, "r²SCAN_gap_with_the_coupling_eV": 5.22, "valence_top_at": "Γ", "conduction_bottom_at": "M", "valence_spin_splitting_meV": 0, "valence_spin_splitting_coefficient_α_eV_Å": 0, "conduction_spin_splitting_meV": 0, "conduction_spin_splitting_coefficient_α_eV_Å": 0}, "ground_state": {"method": "r²SCAN", "program": "dft", "energy_above_hull_meV_per_atom": 116, "magnetic_order": "none"}, "notes_on_the_results": {"notes": ["Without the coupling, neither edge is a threefold level that lies clear of the other bands, so no split-off energy is given."]}, "run_times": {"this_property": ["r²SCAN+SOC single point with band energies (18 atoms, 48 k-points, with a search for the band edges over many further k-points): 11 s on 16 vCPUs (Intel Xeon)."]}}